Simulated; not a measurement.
{"formula": "SrAg2P2", "space_group": "I4/mmm", "property": "plasma frequency and Fermi velocity", "method": {"name": "r²SCAN", "program": "The DFT code and BoltzTraP2 26.3.1", "known_error": "In our tests on 28 metals, its plasma frequencies missed the measured ones by 13% in the median and were mostly too high, most of all in the magnets Fe and FeSn, at 1.7 and 2.6 times the measured."}, "notes": ["BoltzTraP2 interpolated the bands from 444 irreducible k-points. The sums over the Fermi surface are at 300 K, without spin–orbit coupling. The plasma frequency is Drude's, unscreened. All electrons are taken to have one mean free path λ, which isn't calculated. Correlations that make electrons heavier are left out."], "structure": {"cell": {"a": 4.326, "c": 10.758}, "sites": [["Sr", "2a", 0, 0, 0], ["Ag", "4d", 0, 0.5, 0.25], ["P", "4e", 0, 0, 0.3938]], "relaxed_in": "r²SCAN", "starting_structure": "a calculated one from the Alexandria database"}, "values": {"plasma_frequency_eV": 2.58, "rms_fermi_velocity_1e5_m_per_s": 3.98, "resistivity_times_mean_free_path_1e-16_ohm_m2": 34.8, "lowest_plasma_frequency_eV": 2.19, "highest_plasma_frequency_eV": 3.22, "resistivity_times_mean_free_path_along_best_axis_1e-16_ohm_m2": 20.2, "resistivity_times_mean_free_path_along_worst_axis_1e-16_ohm_m2": 54.8}, "ground_state": {"method": "r²SCAN", "program": "dft", "energy_above_hull_meV_per_atom": 71, "magnetic_order": "none"}, "notes_on_the_results": {"notes": ["The plasma frequency is 2.19 eV in the ab plane and 3.22 along c, with a root mean square of 2.58. On their own k-mesh, these sums have 0.32 states per eV and atom at the Fermi level.", "The resistivity times λ is 54.8 × 10⁻¹⁶ Ω m² in the ab plane and 20.2 along c, with a harmonic mean of 34.8."]}, "run_times": {"this_property": ["r²SCAN single point with band energies, 4 runs (5 atoms, 512 k-points): from 19 s (bands at 89 k-points) to 25 s (bands at 320 k-points) on 4 vCPUs (Intel Xeon), summing to 87 s.", "r²SCAN single point with band energies (5 atoms, 512 k-points, bands at 444 k-points): 6 s on 16 vCPUs (AMD EPYC).", "BoltzTraP2, band interpolation and Boltzmann transport, 3 runs (5 atoms, 4 bands): from 6 s (89 irreducible k-points) to 7 s (444 irreducible k-points) on 4 vCPUs (AMD EPYC), summing to 19 s.", "Together these used 8.7 vCPU-minutes."]}}